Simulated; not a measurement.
{"formula": "Cs3Y3ZrS8", "space_group": "R-3m", "property": "spin–orbit splittings at the band edges", "method": {"name": "r²SCAN with spin–orbit coupling", "program": "dft", "known_error": "In our tests on 11 semiconductors with no atom heavier than tellurium, r²SCAN's split-off energies were typically 5% under the measured ones (in Carrier and Wei, arXiv:cond-mat/0403409), while its gaps are usually too narrow, and its spin splittings have had only one test against measurement (Sakano et al., arXiv:1205.3005)."}, "notes": ["The bands, and so the gap, were made self-consistent with spin–orbit coupling, with no atom moved.", "The crystal has an inversion, which with time reversal keeps every level twofold, so no band's spins are split.", "The remaining notes are on the crystal's structure and ground state.", "The gap in r²SCAN+rVV10 is typically 20 to 30% too narrow, by our tests."], "structure": {"cell": {"a": 7.923, "c": 24.435}, "sites": [["Cs", "9d", 0.5, 0, 0.5], ["Y", "9e", 0.5, 0, 0], ["Zr", "3a", 0, 0, 0], ["S", "6c", 0, 0, 0.2727], ["S", "18h", 0.1584, 0.8416, 0.0589]], "relaxed_in": "r²SCAN+rVV10", "starting_structure": "a calculated one from the Alexandria database"}, "values": {"r²SCAN_gap_without_the_coupling_eV": 2.14, "r²SCAN_gap_with_the_coupling_eV": 2.11, "valence_top_at": "Γ", "conduction_bottom_at": "Γ", "valence_spin_splitting_meV": 0, "valence_spin_splitting_coefficient_α_eV_Å": 0, "conduction_spin_splitting_meV": 0, "conduction_spin_splitting_coefficient_α_eV_Å": 0}, "ground_state": {"method": "r²SCAN+rVV10", "program": "dft", "energy_above_hull_meV_per_atom": 4, "magnetic_order": "none"}, "notes_on_the_results": {"notes": ["Without the coupling, the valence edge at Γ has three levels within 249 meV. With it, the second pair of levels there lies 63 meV lower than the first, and the third 297 meV lower. The closest fit to one threefold level has a split-off energy of 109 meV. That doesn't count as a value, since unrelated levels can fit an energy so far under their spread by chance.", "Without the coupling, the conduction edge isn't a threefold level that lies clear of the other bands, so it gets no split-off energy."]}, "run_times": {"this_property": ["r²SCAN single point, 2 runs (15 atoms): 12 s (25 k-points) and 21 s (108 k-points) on 4 vCPUs (Intel Xeon).", "r²SCAN single point with band energies, 2 runs (15 atoms, 25 k-points): 7 s (bands at 20 k-points) and 13 s (bands at 7 k-points) on 4 vCPUs.", "r²SCAN+SOC single point with band energies (15 atoms, 25 k-points, with a search for the band edges over many further k-points): 21 s on 16 vCPUs (Intel Xeon).", "Together these used 9.1 vCPU-minutes."]}}